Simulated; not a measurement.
{"formula": "Y2Fe3Ni", "space_group": "R-3m", "property": "relaxed structure and formation energy", "method": {"name": "r²SCAN", "program": "dft", "known_error": "On magnetic metals in our tests, it missed measured formation enthalpies by 0.08 eV per atom and volumes by 2% on average. Its competing phases and elements may have used any of our builds. Put on one zero, their energies agreed within 0.13 meV per atom in nine of ten, but about one magnetic run in fifty ended in another state."}, "notes": ["A learned potential took the relaxation's first steps, and DFT finished it. No distortion of lower symmetry was looked for, except any that an order of spins or orbitals brings, so the crystal may be unstable against one.", "The hull is built from a list of measured and predicted phases of these elements, in the same method. Most of those were relaxed by a learned potential and then loosely by DFT, which in a few left the potential's cell as it was.", "In our tests the cohesive energies of 22 transition metals missed by 0.4 eV per atom on average, and a compound carries its elements' errors in proportion.", "The states at the Fermi level are averaged over about 0.1 eV.", "Our list of phases has no other structure of this formula, so none was compared.", "r²SCAN puts the magnetic metals Cr, Fe and Co too low in energy beside many of their compounds, so one that has been made can seem unstable, most of all where that element is among its competing phases. In our tests, the formation energies of CoSb, Co₂P, Zr₂Co, HfCo₂, FeGe, FeSi and Cr₃Si lay about 0.1 to 0.2 eV per atom above measured ones, but those of Pt's alloys with Cr or Fe (CrPt₃, FePt, FePt₃ and Fe₃Pt) lay about as far below.", "r²SCAN can give a metal moments that are too large, or that the real one lacks, and can choose the wrong order."], "structure": {"cell": {"a": 5.151, "c": 12.874}, "sites": [["Y", "6c", 0, 0, 0.3753], ["Fe", "9d", 0.5, 0, 0.5], ["Ni", "3a", 0, 0, 0]], "relaxed_in": "r²SCAN", "before_relaxation": {"source": "a guess, made by putting other elements into another crystal's structure, and relaxing or resizing it with learned potentials", "space_group": "R-3m", "cell": {"a": 5.107, "c": 13.109}, "sites": [["Y", "6c", 0, 0, 0.3756], ["Fe", "9d", 0.5, 0, 0.5], ["Ni", "3a", 0, 0, 0]]}}, "values": {"formation_energy_eV_per_atom": -0.057, "energy_above_hull_meV_per_atom": 80, "cohesive_energy_eV_per_atom": 4.54, "band_gap_eV": 0.0, "states_at_fermi_level_per_eV_per_atom": 0.71, "unenhanced_sommerfeld_coefficient_mJ_per_K2_per_mol_of_atoms": 1.67, "density_g_per_cm3": 6.8, "volume_Å3_per_atom": 16.43, "magnetic_order": "ferromagnetic", "kind_of_order_is_decided_in_this_method": true, "net_moment_μB_per_formula_unit": 6.3, "dimensions_of_bonding": 3, "is_polar": false, "nearest_neighbours_Å": {"Fe–Fe": 2.58, "Fe–Ni": 2.61, "Y–Ni": 3.02}, "neighbours": {"Y": "3 Ni at 3.02 Å, 9 Fe (6 at 3.04 and 3 at 3.07 Å) and 4 Y (3 at 3.16 and 1 at 3.21 Å)", "Fe": "4 Fe at 2.58 Å, 2 Ni at 2.61 Å and 6 Y (4 at 3.04 and 2 at 3.07 Å) [icosahedron]", "Ni": "6 Fe at 2.61 Å and 6 Y at 3.02 Å [icosahedron]"}, "lowest_mixture_of_other_formulas": [{"formula": "Y6Fe23", "space_group": "Fm-3m", "share_of_atoms": 0.63, "formation_energy_eV_per_atom": -0.017, "structure_is_from": "the Materials Project"}, {"formula": "YNi", "space_group": "Pnma", "share_of_atoms": 0.297, "formation_energy_eV_per_atom": -0.374, "structure_is_from": "the Materials Project"}, {"formula": "Y3Ni", "space_group": "Pnma", "share_of_atoms": 0.072, "formation_energy_eV_per_atom": -0.206, "structure_is_from": "the Materials Project"}], "energy_above_that_mixture_meV_per_atom": 80}, "notes_on_the_results": {"notes": ["The formation energy is relative to hcp Y (ferromagnetic in r²SCAN, unlike the real metal; the moments lower that metal by about 40 meV per Y atom), ferromagnetic bcc Fe and ferromagnetic fcc Ni.", "The relaxed crystal is itself among the listed phases, one built by analogy with a form of Y₂NiRu₃."]}, "run_times": {"relaxation_and_ground_state": ["The learned potential PET-OMat, first guess at the structure, which DFT may not use (6 atoms): 14 s on 4 vCPUs (AMD EPYC).", "r²SCAN single point (6 atoms, 100 k-points, spin-polarised): 13 s on 4 vCPUs (AMD EPYC).", "r²SCAN relaxation, 4 runs (spin-polarised): from 11 s (6 atoms, 432 k-points, 5 steps) to 26 s (24 atoms, 98 k-points, 4 steps) on 16 vCPUs (AMD EPYC), summing to 70 s.", "r²SCAN single point, 8 runs: from 7 s (6 atoms, 7×7×7 k-mesh, light settings) to 24 s (6 atoms, 1,024 k-points, spin-polarised) on 4 vCPUs (AMD EPYC), summing to 1.9 min.", "r²SCAN single point, 8 runs (spin-polarised): from 12 s (24 atoms, 100 k-points, light settings) to 35 s (24 atoms, 256 k-points) on 16 vCPUs (AMD EPYC), summing to 2.7 min.", "r²SCAN single point with band energies (6 atoms, 1,024 k-points, bands at 247 k-points, spin-polarised): 17 s on 16 vCPUs (AMD EPYC).", "Together these used 76 vCPU-minutes."]}}